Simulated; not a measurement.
{"formula": "Cu2PtBr6", "space_group": "R-3", "property": "relaxed structure and formation energy", "method": {"name": "r²SCAN+rVV10", "program": "dft", "known_error": "On layered crystals in our tests, it missed measured formation enthalpies by 0.08 eV per atom and volumes by 1.9% on average. Its competing phases and elements may have used any of our builds. Put on one zero, their energies agreed within 0.13 meV per atom in nine of ten, but about one magnetic run in fifty ended in another state."}, "notes": ["A learned potential took the relaxation's first steps, and DFT finished it. No distortion of lower symmetry was looked for, except any that an order of spins or orbitals brings, so the crystal may be unstable against one.", "The values with spin–orbit coupling rest on a further run, with no atom moved. All the others leave it out.", "The hull is built from a list of measured and predicted phases of these elements, in the same method. Most of those were relaxed by a learned potential and then loosely by DFT, which in a few left the potential's cell as it was.", "In our tests the cohesive energies of 22 transition metals missed by 0.4 eV per atom on average, and a compound carries its elements' errors in proportion.", "The formation energy is relative to fcc Cu, fcc Pt and solid Br₂.", "Our list of phases has no other structure of this formula, so none was compared.", "r²SCAN binds monovalent Cu in halides too weakly against divalent Cu and the metal, by 0.3 to 0.5 eV for each Cu atom in our tests against measurement. So it makes the real CuCl, CuBr and CuI unstable, and halides with less Cu too stable.", "r²SCAN+rVV10 puts Cu's and Ag's filled d levels too high, so such a compound's gap is typically 1 to 2 eV too narrow, and can close."], "structure": {"cell": {"a": 6.51, "c": 18.183}, "sites": [["Cu", "6c", 0, 0, 0.2639], ["Pt", "3a", 0, 0, 0], ["Br", "18f", 0.0192, 0.3218, 0.0805]], "relaxed_in": "r²SCAN+rVV10", "before_relaxation": {"source": "a calculated one, made by putting other elements into a structure from the Materials Project or the Crystallography Open Database and relaxing it with the learned potential PET-OMat", "space_group": "R-3", "cell": {"a": 6.717, "c": 19.759}, "sites": [["Cu", "6c", 0, 0, 0.2712], ["Pt", "3a", 0, 0, 0], ["Br", "18f", 0.0011, 0.3055, 0.0754]]}}, "values": {"formation_energy_eV_per_atom": -0.371, "energy_above_hull_meV_per_atom": 8, "cohesive_energy_eV_per_atom": 2.96, "band_gap_eV": 0.79, "gap_is_direct": false, "least_direct_gap_eV": 0.94, "density_g_per_cm3": 5.98, "volume_Å3_per_atom": 24.72, "magnetic_order": "none", "formation_energy_with_spin_orbit_eV_per_atom": -0.367, "band_gap_with_spin_orbit_eV": 0.79, "least_direct_gap_with_spin_orbit_eV": 0.95, "dimensions_of_bonding": 2, "is_polar": false, "nearest_neighbours_Å": {"Cu–Br": 2.34, "Pt–Br": 2.51}, "neighbours": {"Cu": "3 Br at 2.34 Å [CuBr₃ trigonal plane]", "Pt": "6 Br at 2.51 Å [PtBr₆ octahedron]", "Br": "1 Cu at 2.34 Å and 1 Pt at 2.51 Å (Cu–Br–Pt 110°)"}, "shortest_distances_of_other_pairs_Å": {"Cu–Pt": 3.97}, "lowest_mixture_of_other_formulas": [{"formula": "CuBr2", "space_group": "C2/m", "share_of_atoms": 0.667, "formation_energy_eV_per_atom": -0.422, "structure_is_from": "the Materials Project"}, {"formula": "PtBr3", "space_group": "R-3", "share_of_atoms": 0.222, "formation_energy_eV_per_atom": -0.322, "structure_is_from": "the Materials Project"}, {"formula": "PtBr", "space_group": "R-3m", "share_of_atoms": 0.111, "formation_energy_eV_per_atom": -0.238, "structure_is_from": "Alexandria"}], "energy_above_that_mixture_meV_per_atom": 8}, "notes_on_the_results": {"notes": ["Through its 3 Br, Cu shares corners with 3 Pt. Through its 6 Br, Pt shares corners with 6 Cu.", "The strongest bonds, judged by their lengths, form layers, and the shortest contact between those is Br–Br at 3.80 Å.", "No lower state came from starting with parallel or opposed spins.", "The band gap is indirect, from a point near k = (0, 0, 0.42) to a point near k = (0.42, −0.25, 0.95). The least direct gap lies at a point near k = (0.45, −0.22, 0.93). Here k is in the reciprocal axes of the conventional cell."]}, "run_times": {"relaxation_and_ground_state": ["r²SCAN+rVV10 single point, 5 runs (9 atoms): from 9 s (4×4×4 k-mesh) to 32 s (4×4×4 k-mesh, spin-polarised, light settings) on 4 vCPUs, summing to 89 s.", "r²SCAN+rVV10 relaxation, 2 runs (9 atoms): 6 s (200 k-points, 2 steps) and 9 s (98 k-points, 7 steps) on 16 vCPUs (AMD EPYC).", "r²SCAN+rVV10 single point with band energies (9 atoms, 100 k-points, bands at 91 k-points): 7 s on 16 vCPUs (AMD EPYC).", "r²SCAN+rVV10 single point with band energies, 2 runs (9 atoms, 100 k-points): 14 s (bands at 37 k-points) and 14 s (bands at 30 k-points) on 4 vCPUs (AMD EPYC).", "r²SCAN+rVV10+SOC single point with band energies (9 atoms, 4×4×4 k-mesh, bands at 12 k-points): 8 s on 16 vCPUs (AMD EPYC).", "Together these used 16 vCPU-minutes."]}}